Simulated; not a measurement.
{"reaction": "SiHMe3 → SiMe2 + CH4", "what": "Reductive elimination of H–Me from trimethylsilane, in the gas", "ligands": {"Me": "methyl"}, "about": "Each species is calculated as one uncharged molecule in vacuum, in its lowest form found, whatever its form in a real solid, liquid or vapour. Molecules are chosen to fill series, and some have never been made.", "series": ["Reductive elimination of H–X from SiHX3, in the gas", "Reductive elimination of H–Me from SiHMeZ2, in the gas"], "method": {"program": "The DFT code, in Gaussian basis sets, with all electrons and scalar relativity (X2C).", "structures": "Shapes, conformers and spins were searched with the learned potential OrbMol-v2. The lowest few of each spin were then relaxed in PBE0-D3(BJ), which also gave the harmonic vibrations. That used x2c-TZVPPall on C and H, and the energies' basis on other atoms.", "energies": "Single points on those structures, each with a search for lower electronic states, in x2c-TZVPPall (quadruple zeta from K on) with added diffuse functions, and with no counterpoise correction. Open shells are unrestricted, and so is a singlet where that lowers it. Each species has the spin that is lowest in ωB97M-V, which is the main method. ωB97M(2) is a double hybrid.", "CCSD(T)": "On restricted Hartree–Fock orbitals, in x2c-TZVPPall, plus MP2's change on going to x2c-QZVPPall with added diffuse functions. Hf to Hg instead have cc-pwCVTZ-PP and cc-pwCVQZ-PP, with core potentials. The valence is correlated, with any shells just under it, and the rest is frozen. It isn't extrapolated to a complete basis.", "thermal_terms": "An ideal gas at 1 bar, of rigid rotors with PBE0-D3(BJ)'s unscaled harmonic vibrations. The entropy of modes under about 100 cm⁻¹ is damped by Grimme's formula. Only one conformer counts, so entropies and free energies of floppy molecules are rough. All the methods share these terms, and the spin–orbit shift.", "charges_and_bond_orders": "Intrinsic charges and spin populations come from the DFT code's own form of intrinsic atomic orbitals, and bond orders are Wiberg–Mayer indices in similar orbitals.", "spin_orbit_coupling": "Only degenerate radicals' first-order lowering is counted, from their PBE0 orbitals, or for a free atom from the DFT code's built-in PBE atom."}, "check_against_measurements": "On 16 measured enthalpies of reductive elimination (of H2, CH4, SiH4 or a halogen, mostly from groups 13 and 14), ωB97M-V is off by a mean of 11 kJ/mol (3.7%), and passes the marks that were set beforehand. Its changes between like molecules are 14% off, and 16 of the 16 clear ones have the right sign. The other methods' mean errors are PBE0-D3(BJ) 2.6% on 17, r²SCAN-D4 5.1% on 17, ωB97M(2) 2.3%, CCSD(T) 2.1% on 17. Cases that the two ωB97M functionals were probably fitted to don't count for those.", "check_of_the_search": "Of 139 random reactions that were searched again, with 2.5 times the effort and other random starts, 0 of 263 species and 2 of 32 saddles came out over 4 kJ/mol lower. The largest fall in a barrier was 41 kJ/mol (13%). The reaction enthalpies moved by a mean of 0.1 kJ/mol (0.04%). That leaves out 1 whose repeat hadn't ended.", "products_less_reactants": {"enthalpy_at_298_K_kJ_per_mol": {"ωB97M-V": 217.6, "PBE0-D3(BJ)": 229.5, "r²SCAN-D4": 234.9, "ωB97M(2)": 221.2, "CCSD(T)": 218.8}, "agreement": "The 5 values agree on its sign. They span 17 kJ/mol, or 8% of ωB97M-V's.", "its_parts_kJ_per_mol": {"ωB97M-V electronic energy": 220.6, "spin–orbit shift": 0.0, "PBE0-D3(BJ) zero-point energy": -8.1, "heating to 298 K": 5.1}, "PBE0-D3(BJ)_entropy_at_298_K_J_per_mol_K": 157, "ωB97M-V_Gibbs_energy_at_1_bar_kJ_per_mol": {"298 K": 171, "500 K": 140, "700 K": 110}, "D3(BJ)_dispersion's_part_of_PBE0's_value_kJ_per_mol": 7.2}, "barrier": {"path": "One step, in the reactant's spin, in which a hydrogen moves from the centre to the ligand, which leaves. No other mechanism was searched, and one may be faster.", "search": "It's the lowest found in 16 tries with the learned potential OrbMol-v2, refined in PBE0-D3(BJ). Only the potential's own saddle, which lies close by, was followed downhill to both sides.", "check_against_measurements": "A check on 9 measured activation energies (of β-hydride elimination from alkyls of B, Al and Ga, and of the decay of SiH4, Si2H6 and GeH4) missed its marks, as only 5 gave a saddle in PBE0. With ωB97M-V added for such saddles, 9 of the same cases give one, and ωB97M-V is off by a mean of 10 kJ/mol (6.3%), and most on Si2H6, whose saddle lies under its products. Its changes between like molecules are 83% off, and too few are clear for a verdict.", "from_the_separate_reactants_to_the_saddle_without_tunnelling": {"enthalpy_at_298_K_kJ_per_mol": {"ωB97M-V": 317.6, "PBE0-D3(BJ)": 304.3, "r²SCAN-D4": 299.0, "ωB97M(2)": 322.5, "CCSD(T)": 314.9}, "agreement": "The 5 values agree on its sign. They span 24 kJ/mol, or 7% of ωB97M-V's.", "its_parts_kJ_per_mol": {"ωB97M-V electronic energy": 323.7, "spin–orbit shift": 0.0, "PBE0-D3(BJ) zero-point energy": -6.6, "heating to 298 K": 0.5}, "PBE0-D3(BJ)_entropy_at_298_K_J_per_mol_K": 13, "ωB97M-V_Gibbs_energy_at_1_bar_kJ_per_mol": {"298 K": 314, "500 K": 312, "700 K": 311}, "D3(BJ)_dispersion's_part_of_PBE0's_value_kJ_per_mol": -0.8}, "saddle_in_PBE0-D3(BJ)": {"imaginary_wavenumber_cm⁻¹": 1211, "breaking": [{"bond": "Si–H", "length_Å": 1.523, "order": 0.66}, {"bond": "Si–C", "length_Å": 2.229, "order": 0.7}], "forming": [{"bond": "C–H", "length_Å": 1.485, "order": 0.29}], "moving_hydrogen's_intrinsic_charge_e": 0.09, "centre's_intrinsic_charge_e": 0.59, "atoms_Å": "Si 0.000 0.000 0.000; H -0.589 -0.442 -1.333; C 1.223 -1.231 0.736; H 1.179 -1.197 1.826; H 2.253 -1.023 0.429; H 0.968 -2.248 0.434; C 0.748 1.729 -0.037; H 0.628 2.211 0.936; H 0.233 2.352 -0.771; H 1.815 1.712 -0.281; C 0.699 -0.431 -2.073; H 0.337 0.244 -2.846; H 1.731 -0.191 -1.818; H 0.622 -1.470 -2.389"}}, "rates": {"method": "Transition-state theory for this one path, with no tunnelling or recrossing. It's capped where the step or its reverse would outrun the collisions of hard spheres 5 Å across. It's the forward rate alone, in the high-pressure limit, so a small molecule at a reactor's pressure can be far slower, and a surface far faster. The rates aren't checked against measurements, and an error of 10 kJ/mol changes one 8-fold at 300 °C. The methods share their entropies, whose error can be tenfold too, and isn't in the spread.", "200 °C": {"log10_of_the_rate_per_s": {"ωB97M-V": -21.5, "PBE0-D3(BJ)": -20.0, "r²SCAN-D4": -19.4, "ωB97M(2)": -22.0, "CCSD(T)": -21.2}, "spread_across_methods_in_powers_of_ten": 2.6, "in_ωB97M-V": {"set_by": "the saddle", "ΔH_kJ_per_mol": 317, "log10_of_the_prefactor_of_exp(−ΔH/RT)_per_s": 13.6}}, "300 °C": {"log10_of_the_rate_per_s": {"ωB97M-V": -15.3, "PBE0-D3(BJ)": -14.1, "r²SCAN-D4": -13.6, "ωB97M(2)": -15.8, "CCSD(T)": -15.1}, "spread_across_methods_in_powers_of_ten": 2.1, "in_ωB97M-V": {"set_by": "the saddle", "ΔH_kJ_per_mol": 317, "log10_of_the_prefactor_of_exp(−ΔH/RT)_per_s": 13.6}}, "400 °C": {"log10_of_the_rate_per_s": {"ωB97M-V": -11.0, "PBE0-D3(BJ)": -9.9, "r²SCAN-D4": -9.5, "ωB97M(2)": -11.4, "CCSD(T)": -10.8}, "spread_across_methods_in_powers_of_ten": 1.8, "in_ωB97M-V": {"set_by": "the saddle", "ΔH_kJ_per_mol": 316, "log10_of_the_prefactor_of_exp(−ΔH/RT)_per_s": 13.6}}}, "species": [{"species": "SiHMe3", "name": "trimethylsilane", "formula": "C3H10Si", "spin": "singlet", "starts_relaxed": {"by the learned potential": 16, "by DFT, until clearly higher": 1}, "in_PBE0-D3(BJ)": {"bonds_to_the_centre": [{"ligand": "H", "count": 1, "distances_Å": {"Si–H": 1.493}, "bond_order": 0.92, "relaxed_force_constant_N_per_m": 271, "ligand's_intrinsic_charge_e": -0.16}, {"ligand": "Me", "count": 3, "distances_Å": {"Si–C": 1.873}, "bond_order": 0.91, "relaxed_force_constant_N_per_m": 285, "ligand's_intrinsic_charge_e": -0.29}], "angles_degrees": {"C–Si–C": [110], "C–Si–H": [109]}, "centre's_charge_e": {"intrinsic": 1.03, "Bader": 2.81}, "dipole_moment_D": 0.59, "highest_filled_level_eV": -8.54, "orbital_gap_eV": 8.36, "zero_point_energy_kJ_per_mol": 311.5, "entropy_at_298_K_J_per_mol_K": 331, "strongest_harmonic_infrared_bands_[cm⁻¹,km/mol]": [[868, 61], [911, 317], [1273, 77], [2176, 158], [3130, 58]], "atoms_Å": "Si 0.000 0.000 0.000; H -1.474 -0.203 0.126; C 0.868 -1.176 1.171; H 0.572 -0.993 2.206; H 1.953 -1.056 1.107; H 0.632 -2.216 0.934; C 0.400 1.775 0.447; H 0.096 2.003 1.471; H -0.112 2.474 -0.218; H 1.474 1.962 0.366; C 0.504 -0.354 -1.769; H -0.006 0.313 -2.466; H 1.581 -0.216 -1.899; H 0.263 -1.381 -2.051"}}, {"species": "SiMe2", "name": "dimethylsilicon", "formula": "C2H6Si", "spin": "singlet", "spins_tried": ["singlet", "triplet"], "starts_relaxed": {"by the learned potential": 22, "by DFT, until clearly higher": 2}, "in_PBE0-D3(BJ)": {"bonds_to_the_centre": [{"ligand": "Me", "count": 2, "distances_Å": {"Si–C": 1.896}, "bond_order": 0.97, "relaxed_force_constant_N_per_m": 244, "ligand's_intrinsic_charge_e": -0.29}], "angles_degrees": {"C–Si–C": [98]}, "centre's_charge_e": {"intrinsic": 0.58, "Bader": 1.42}, "dipole_moment_D": 1.38, "highest_filled_level_eV": -5.96, "orbital_gap_eV": 3.87, "zero_point_energy_kJ_per_mol": 186.0, "entropy_at_298_K_J_per_mol_K": 302, "strongest_harmonic_infrared_bands_[cm⁻¹,km/mol]": [[660, 67], [857, 43], [1235, 25], [1244, 35], [3083, 24]], "atoms_Å": "Si 0.000 0.000 0.000; C -0.347 1.862 0.083; H 0.458 2.289 0.701; H -1.287 2.110 0.584; H -0.305 2.357 -0.888; C -0.644 -0.457 1.724; H -0.388 0.280 2.492; H -0.342 -1.452 2.053; H -1.741 -0.457 1.646"}}, {"species": "CH4", "name": "methane", "formula": "CH4", "smiles": "C", "spin": "singlet"}], "run_times": ["search over shapes, conformers and spins, with the learned potential OrbMol-v2, 3 runs (5 to 14 atoms): 17 to 21 s each on 4 vCPUs (AMD EPYC).", "PBE0-D3(BJ) relaxations and vibrations, in the DFT code, 3 runs (5 to 14 atoms): 7 to 23 s each on 4 vCPUs (AMD EPYC).", "single points in four functionals, with PBE0's charges and bond orders, in the DFT code, 4 runs (5 to 14 atoms): 14 to 58 s each on 4 vCPUs (AMD EPYC).", "CCSD(T) in a triple-zeta basis, and MP2 in a quadruple-zeta one, in the DFT code, 2 runs (14 atoms): 14 to 18 s each on 16 vCPUs (AMD EPYC).", "CCSD(T) in a triple-zeta basis, and MP2 in a quadruple-zeta one, in the DFT code (9 atoms): 9 s on 8 vCPUs (AMD EPYC).", "CCSD(T) in a triple-zeta basis, and MP2 in a quadruple-zeta one, in the DFT code (5 atoms): 5 s on 4 vCPUs (AMD EPYC).", "search for the saddle point, with the learned potential OrbMol-v2 (14 atoms): 79 s on 4 vCPUs (Intel Xeon).", "PBE0-D3(BJ) saddle search and vibrations, in the DFT code (14 atoms): 23 s on 4 vCPUs (AMD EPYC)."]}